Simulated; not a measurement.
{"material": "GaN with Er on 33.3% of the cation sites, stress-free", "series": ["GaN with 16 X on cation sites, in a cell of 48 formula units, stress-free: the element X changes", "GaN with n Er on cation sites, in a cell of 48 formula units, stress-free: the number n changes"], "method": "Plane-wave PAW DFT in our DFT code, with static nuclei, in a neutral periodic cell of 48 formula units, Ga32Er16N48. Structures were searched with the learned potential PET-MAD, which also proposed the steps, and relaxed on r²SCAN+rVV10's forces at the k-point (¼, ¼, ¼). Values in r²SCAN, PBEsol and LDA are each relaxed again in that functional, on its own lattice, and HSE06's are single points on the r²SCAN+rVV10 structures. Energies, gaps and charges are taken on four k-points that include Γ, after a search for lower electronic states, which also tries spin in the main method, and in the others if the gap is narrow. A gap is between the last filled and the first empty level there, a defect's included. The smooth cutoff is centred at 570 eV, or 510 eV in HSE06. The cell's size and c/a are free, and it keeps its hexagonal shape. The cations are in one fixed quasi-random arrangement. The 4f shell of Er is held in the core. Coordinations are Hoppe's effective ones, with their weighted bond lengths. The dopants' and vacancies' sites aren't searched again in the reversed state, so it can differ in energy. Uniform reversal is a climbing elastic band on which the columns of atoms along c are held in step. The atoms are otherwise free. A barrier is its top over the starting state. That top wasn't tested for a second unstable direction, so a lower way may lie beside it. The polarisation is half the charge that a reversal moves along c, by Berry phases. Those phases, and the images' and the reversed state's energies, are at (¼, ¼, ¼). The steepest slope is the field along c at which the band's own path would run downhill throughout. Nothing is relaxed in a field, so it only estimates the intrinsic coercive field. Real films switch by nuclei and moving walls, at lower fields. The free path holds no atoms, and its barrier depends on the cell's size. It was searched with PET-MAD, on which its way between the saddles rests. The other methods have only the saddle that is highest in the main one.", "known_errors": ["The checks against measurements give mean differences, for r²SCAN+rVV10 unless another method is named. Our marks were set beforehand. A value's is in brackets, and changes between compositions or stresses have to be within 50% of their size, with 80% going the right way.", "The polarisation, against the remanent one of AlScN, AlBN, AlYN, AlGdN, GaScN and ZnMgO films: 7% off on 15 values (mark 10%); the changes are 37% off; 6 of 6 go the right way. This met our marks.", "The steepest slope of a uniform reversal's energy against its polarisation, in stress-free cells, against alloy films' coercive fields: 4.0 times as large on 9 values (mark 50%). This missed our marks. In clamped AlScN it's 6 times. Films switch by nuclei and moving walls.", "That slope's relative changes, against those of coercive fields: the changes are 39% off; 12 of 14 go the right way. This met our marks.", "Barriers have no measured values. Other dopants weren't checked, nor the effects of vacancies.", "VASP's r²SCAN+rVV10 differs by 1% on 6 barriers (of 228 meV per formula unit on average).", "In undoped crystals, on 24 barriers (of 409 meV per formula unit on average), the differences from the RPA are 3% for r²SCAN+rVV10, 4% for r²SCAN, 8% for PBEsol, 4% for LDA and 2% for HSE06.", "The free path is searched twice, the second time harder, and the lower sound one is kept. ", "Our DFT code warns that the Berry phases' mesh is coarse, but 2×2×4 k-points changed 7 polarisations by 0.2% at most.", "Another quasi-random arrangement of the dopants changed 12 uniform barriers by 4% on average, and 19 meV per formula unit at most."], "starting_state": {"r²SCAN+rVV10": {"a_A": 3.383, "c_A": 5.287, "c_over_a": 1.563, "mean_u": 0.3887, "least_and_most_buckling_of_a_column_A": [0.35, 0.72], "volume_per_cation_site_A3": 26.19, "by_element": {"Ga": {"coordination": 4.0, "bond_A": 1.971, "bader_charge_e": 1.62}, "Er": {"coordination": 4.0, "bond_A": 2.211, "bader_charge_e": 1.91}, "N": {"coordination": 3.6, "bond_A": 2.018, "bader_charge_e": -1.72}}}, "gap_eV": {"r²SCAN+rVV10": 2.31, "HSE06": 3.1}}, "uniform_reversal": {"by the layered hexagonal structure": {"motion": "Each buckled layer flattens, and buckles the other way.", "barrier_meV_per_formula_unit": {"r²SCAN+rVV10": 250.2, "r²SCAN": 258.0, "PBEsol": 227.2, "LDA": 233.4, "HSE06": 257.3}, "polarisation_uC_per_cm2": {"r²SCAN+rVV10": 108.4, "r²SCAN": 108.4, "PBEsol": 108.6, "LDA": 110.4}, "steepest_slope_as_a_field_there_and_back_MV_per_cm": {"r²SCAN+rVV10": [22.9, 23.0], "r²SCAN": [22.9, 23.3], "PBEsol": [21.0, 21.2], "LDA": [22.0, 22.2]}, "reversed_state's_energy_meV_per_formula_unit": {"r²SCAN+rVV10": 1.1, "r²SCAN": 1.3, "PBEsol": 1.1, "LDA": 1.2}, "r²SCAN+rVV10": {"anions'_mean_travel_against_the_cations_A": 1.175, "effective_charge_of_an_anion_over_that_travel_e": -3.02, "images": {"charge_switched_uC_per_cm2": [0.0, 5.8, 14.4, 27.9, 49.5, 77.4, 108.9, 139.5, 167.1, 188.5, 202.2, 210.9, 216.8], "energy_meV_per_formula_unit": [0.0, 8.6, 37.7, 88.2, 157.1, 222.5, 249.8, 223.9, 160.2, 91.3, 40.1, 10.3, 1.1], "largest_force_left_eV_per_A": 0.07}}, "top": {"r²SCAN+rVV10": {"a_A": 3.524, "c_A": 4.766, "c_over_a": 1.352, "mean_u": 0.5003, "least_and_most_buckling_of_a_column_A": [-0.02, 0.02], "volume_per_cation_site_A3": 25.63, "by_element": {"Ga": {"coordination": 3.7, "bond_A": 1.988, "bader_charge_e": 1.63}, "Er": {"coordination": 4.6, "bond_A": 2.242, "bader_charge_e": 1.92}, "N": {"coordination": 3.6, "bond_A": 2.049, "bader_charge_e": -1.73}}}, "gap_eV": {"r²SCAN+rVV10": 1.48, "HSE06": 2.2}}}}, "lowest_free_path_found": {"search": "PET-MAD relaxed 10 paths, towards 1 reversed state. The one that was kept, by its r²SCAN+rVV10 top, began as the route by the layered hexagonal structure, taken by single columns. It has 16 high summits in PET-MAD, of which r²SCAN+rVV10 refined 2.", "barrier_meV_per_formula_unit": {"r²SCAN+rVV10": 64.5, "r²SCAN": 58.6, "PBEsol": 60.8, "LDA": 66.9, "HSE06": 53.2}, "PET-MAD": {"deepest_well_on_the_way_under_both_polar_states_meV_per_formula_unit": 2}, "r²SCAN+rVV10": {"barrier_eV_per_cell": 3.1, "barrier_over_the_lowest_uniform_one": 0.26, "columns_at_the_top": {"under a fifth of the way": 11, "on their way": 1, "over four fifths of the way": 12}}, "top": {"r²SCAN+rVV10": {"a_A": 3.381, "c_A": 5.405, "c_over_a": 1.599, "mean_u": 0.5036, "least_and_most_buckling_of_a_column_A": [-0.78, 0.75], "volume_per_cation_site_A3": 26.76, "by_element": {"Ga": {"coordination": 3.9, "bond_A": 1.961, "bader_charge_e": 1.62}, "Er": {"coordination": 4.1, "bond_A": 2.224, "bader_charge_e": 1.93}, "N": {"coordination": 3.6, "bond_A": 2.011, "bader_charge_e": -1.73}}}, "gap_eV": {"r²SCAN+rVV10": 1.9, "HSE06": 2.69}}}, "changes": {"from": "GaN, stress-free", "the barrier to uniform reversal by the layered hexagonal structure, in meV per formula unit": {"r²SCAN+rVV10": -240.0, "r²SCAN": -237.4, "PBEsol": -240.9, "LDA": -253.6, "HSE06": -232.4, "methods_agree_on_the_sign": "yes"}, "the barrier on the lowest free path found, in meV per formula unit": {"r²SCAN+rVV10": -61.7, "r²SCAN": -61.4, "PBEsol": -57.7, "LDA": -59.7, "HSE06": -63.2, "methods_agree_on_the_sign": "yes"}, "the polarisation that reverses by the layered hexagonal structure, in μC/cm²": {"r²SCAN+rVV10": -25.8, "r²SCAN": -25.1, "PBEsol": -25.1, "LDA": -26.2, "methods_agree_on_the_sign": "yes"}}, "r²SCAN+rVV10_structure_at_the_top_by_the_layered_hexagonal_structure": {"cell_A": [[10.572, 0.0, 0.0], [0.0, 12.208, 0.0], [0.0, 0.0, 9.531]], "fractional_positions": {"Ga": "0.9997 0.0228 0.9676; 0.1607 0.2510 0.9669; 0.9979 0.1583 0.2363; 0.9920 0.0069 0.4751; 0.1545 0.2500 0.4754; 0.9907 0.1732 0.7076; 0.1538 0.4160 0.7122; 0.9955 0.6768 0.2203; 0.1533 0.9249 0.2266; 0.9865 0.4999 0.4720; 0.9921 0.6701 0.7160; 0.1576 0.9252 0.7169; 0.3293 0.1644 0.2256; 0.5000 0.4050 0.2354; 0.5091 0.2437 0.4741; 0.3368 0.4934 0.9714; 0.5064 0.7357 0.9616; 0.5096 0.9192 0.2238; 0.5125 0.7501 0.4825; 0.5114 0.9098 0.7207; 0.8363 0.2508 0.9726; 0.6736 0.1568 0.2335; 0.6745 0.9953 0.4786; 0.8301 0.2453 0.4724; 0.6764 0.1636 0.7175; 0.8344 0.4151 0.7130; 0.6616 0.4978 0.9747; 0.8402 0.9229 0.2274; 0.6725 0.4972 0.4736; 0.8304 0.7537 0.4775; 0.6807 0.6676 0.7155; 0.8413 0.9240 0.7155", "Er": "0.1600 0.4075 0.2223; 0.9954 0.4966 0.9582; 0.1614 0.7617 0.9704; 0.1528 0.7555 0.4709; 0.3342 0.9962 0.9754; 0.5054 0.2513 0.9882; 0.3404 0.9996 0.4688; 0.3258 0.1720 0.7194; 0.5145 0.4149 0.7207; 0.3405 0.6674 0.2203; 0.3333 0.4886 0.4733; 0.3370 0.6682 0.7226; 0.6731 0.0000 0.9677; 0.8265 0.4087 0.2290; 0.8291 0.7603 0.9622; 0.6706 0.6674 0.2311", "N": "0.9944 0.0035 0.2303; 0.1616 0.2267 0.2338; 0.9932 0.1668 0.4784; 0.1407 0.4116 0.4668; 0.0006 0.0100 0.7131; 0.1419 0.2597 0.7100; 0.9982 0.1808 0.9663; 0.1795 0.4095 0.9709; 0.9919 0.5215 0.2187; 0.1547 0.7606 0.2217; 0.9776 0.6583 0.4843; 0.1488 0.9330 0.4609; 0.9955 0.5009 0.7151; 0.1521 0.7633 0.7191; 0.9961 0.6690 0.9538; 0.1460 0.9382 0.9830; 0.3430 0.0003 0.2239; 0.5003 0.2406 0.2320; 0.3330 0.1838 0.4748; 0.5200 0.4034 0.4786; 0.3319 0.9859 0.7207; 0.5200 0.2363 0.7264; 0.3165 0.1748 0.9706; 0.5008 0.4274 0.9723; 0.3449 0.4842 0.2297; 0.5053 0.7679 0.2276; 0.3464 0.6736 0.4732; 0.5230 0.9083 0.4881; 0.3178 0.4866 0.7153; 0.5241 0.7486 0.7170; 0.3425 0.6557 0.9705; 0.5051 0.8899 0.9574; 0.6714 0.9956 0.2292; 0.8365 0.2295 0.2394; 0.6674 0.1583 0.4650; 0.8313 0.4119 0.4747; 0.6751 0.0026 0.7177; 0.8293 0.2516 0.7060; 0.6876 0.1731 0.9859; 0.8133 0.4077 0.9681; 0.6476 0.4889 0.2348; 0.8469 0.7663 0.2259; 0.6723 0.6646 0.4744; 0.8363 0.9175 0.4814; 0.6899 0.5109 0.7129; 0.8341 0.7587 0.7150; 0.6596 0.6532 0.9711; 0.8567 0.9350 0.9624"}}, "run_times": ["one route's r²SCAN+rVV10 relaxations and elastic bands in our DFT code, with starts and steps from PET-MAD (96 atoms): 1,157 s on 4 vCPUs (AMD EPYC).", "a search for paths with PET-MAD, and its r²SCAN+rVV10 saddles in our DFT code (96 atoms): 2,219 s on 8 vCPUs (AMD EPYC).", "a search for paths with PET-MAD, and its r²SCAN+rVV10 saddles in our DFT code (96 atoms): 5,769 s on 16 vCPUs (AMD EPYC).", "r²SCAN+rVV10 single points in our DFT code, with a search for lower electronic states and Bader charges (96 atoms): 496 s on 16 vCPUs (AMD EPYC).", "the phases, bands and saddle relaxed again in r²SCAN, in our DFT code, with steps from PET-MAD (96 atoms): 753 s on 8 vCPUs (AMD EPYC).", "r²SCAN single points in our DFT code, with a search for lower electronic states (96 atoms): 181 s on 16 vCPUs (AMD EPYC).", "the phases, bands and saddle relaxed again in PBEsol, in our DFT code, with steps from PET-MAD (96 atoms): 617 s on 8 vCPUs (AMD EPYC).", "PBEsol single points in our DFT code, with a search for lower electronic states (96 atoms): 191 s on 16 vCPUs (AMD EPYC).", "the phases, bands and saddle relaxed again in LDA, in our DFT code, with steps from PET-MAD (96 atoms): 642 s on 8 vCPUs (AMD EPYC).", "LDA single points in our DFT code, with a search for lower electronic states (96 atoms): 159 s on 16 vCPUs (AMD EPYC).", "HSE06 single points in our DFT code, with a search for lower electronic states (96 atoms): 80 s on one H200.", "r²SCAN+rVV10 single points in our DFT code, with a search for lower electronic states and Berry phases (96 atoms): 341 s on 8 vCPUs (AMD EPYC).", "r²SCAN single points in our DFT code, with a search for lower electronic states and Berry phases (96 atoms): 407 s on 16 vCPUs (Intel Xeon).", "PBEsol single points in our DFT code, with a search for lower electronic states and Berry phases (96 atoms): 226 s on 16 vCPUs (AMD EPYC).", "LDA single points in our DFT code, with a search for lower electronic states and Berry phases (96 atoms): 179 s on 16 vCPUs (AMD EPYC)."]}